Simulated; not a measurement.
{"formula": "BiHgF5", "space_group": "C2/c", "property": "spin–orbit splittings at the band edges", "method": {"name": "r²SCAN with spin–orbit coupling", "program": "dft", "known_error": "In our tests on 11 semiconductors with no atom heavier than tellurium, r²SCAN's split-off energies were typically 5% under the measured ones (in Carrier and Wei, arXiv:cond-mat/0403409), while its gaps are usually too narrow, and its spin splittings have had only one test against measurement (Sakano et al., arXiv:1205.3005)."}, "notes": ["The bands, and so the gap, were made self-consistent with spin–orbit coupling, with no atom moved.", "The crystal has an inversion, which with time reversal keeps every level twofold, so no band's spins are split.", "Coordinates of k are in the reciprocal axes of the conventional cell.", "The remaining notes are on the crystal's structure and ground state.", "Without spin–orbit coupling, the gap in r²SCAN of a compound of Pb, Bi or Po can be far wider than the real one, as it is in PbTe and Bi₂Te₃.", "With spin–orbit coupling a gap in r²SCAN is usually too narrow, so it needn't be nearer the real one than the gap without."], "caution": "The crystal's structure or ground state is in some doubt; see the notes after the results.", "structure": {"cell": {"a": 7.303, "b": 6.898, "c": 8.235, "beta": 95.33}, "sites": [["Bi", "4e", 0, 0.4612, 0.25], ["Hg", "4a", 0, 0, 0], ["F", "4e", 0, 0.1416, 0.25], ["F", "8f", 0.091, 0.3435, 1.0109], ["F", "8f", 0.2161, 0.1489, 0.6648]], "relaxed_in": "r²SCAN", "starting_structure": "a calculated one from the Alexandria database"}, "values": {"r²SCAN_gap_without_the_coupling_eV": 3.48, "r²SCAN_gap_with_the_coupling_eV": 3.33, "valence_top_at": "near k = (0.65, 0.02, 0.08)", "conduction_bottom_at": "zone-boundary point k = (0.5, 0.5, 0)", "valence_spin_splitting_meV": 0, "valence_spin_splitting_coefficient_α_eV_Å": 0, "conduction_spin_splitting_meV": 0, "conduction_spin_splitting_coefficient_α_eV_Å": 0}, "ground_state": {"method": "r²SCAN", "program": "dft", "energy_above_hull_meV_per_atom": 75, "magnetic_order": "none"}, "notes_on_the_results": {"notes": ["Without the coupling, neither edge is a threefold level that lies clear of the other bands, so no split-off energy is given.", "The remaining notes are on the crystal's structure and ground state.", "The crystal's relaxation moved far from the starting structure."]}, "run_times": {"this_property": ["r²SCAN+SOC single point with band energies (14 atoms, 48 k-points, with a search for the band edges over many further k-points): 21 s on 16 vCPUs (Intel Xeon)."]}}